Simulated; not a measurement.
{"formula": "C", "space_group": "Fd-3m", "property": "point defect", "of": {"defect": "P on C's site"}, "method": {"name": "r²SCAN supercell at one k-point, searched from several starting structures in PBEsol, corrected for its size, and set against HSE06's band edges, with the energies of the states that are stable or nearly so from a larger supercell of 280 atoms", "program": "VASP 6.6.1, with our DFT code for the band edges and the permittivity, and pydefect 0.10.1 for the correction", "known_error": "Twenty donors' levels were 0.15 eV from measured ones on average, but the seven deeper than 0.1 eV were 0.4 off and the worst 1.4; formation energies were 0.5 eV off for Schottky and Frenkel pairs, nearly all in halides, and a like calculation of neutral oxygen vacancies was 0.8 eV off; those tests had no larger supercell."}, "notes": ["The remaining notes are on the crystal's structure and ground state.", "A real form can lie above another if it is made at high pressure or temperature. DFT can also misrank two forms, as r²SCAN puts rutile above anatase, and hcp Co above bcc.", "The gap in r²SCAN is typically 20 to 30% too narrow, by our tests."], "caution": "Some of these results are doubtful; see the notes after them.", "values": {"host_band_gap_eV": 5.3, "stable_charges": [1, 0], "further_charges_may_be_stable": true, "transition_levels": [{"charges": "+1/0", "above_valence_band_eV": null, "below_conduction_band_eV": null}], "formation_energy_with_fermi_level_at_valence_band_top_eV": {"+1": 2.23, "0": null}, "formation_energy_with_fermi_level_in_mid_gap_eV": 4.88, "growth_for_these_energies": {"favours_the_defect": "most", "chemical_potentials_from_elements_at_0_K_eV": {"P": 0.0, "C": 0.0}, "in_equilibrium_with": ["the phases into which the crystal would decompose, in its place", "elemental P"]}, "unpaired_electrons": {"+1": 0, "0": 1}}, "structure": {"origin_choice": 2, "cell": {"a": 3.56}, "sites": [["C", "8a", 0.125, 0.125, 0.125]], "relaxed_in": "r²SCAN", "starting_structure": "a measured one from the Crystallography Open Database"}, "ground_state": {"method": "r²SCAN", "program": "our DFT code", "energy_above_hull_meV_per_atom": 113, "magnetic_order": "none"}, "notes_on_the_results": {"notes": ["Charges from +1 to −3 were calculated, in a supercell of 128 atoms whose images lie 10.1 Å apart. There, at one mean-value k-point, away from Γ, VASP relaxed 14 defect structures with PBEsol, and then, with r²SCAN, the best at each charge that the defect held. A relaxation stops, often at its first step in the second functional, once it is predicted to gain under 4 meV more in the first or 8 meV in the second, and that gain is counted. One that runs out of steps may have up to 50 meV left. The size correction (after Kumagai and Oba) uses a static permittivity of 5.8.", "Aligned by the mean electrostatic potential, HSE06's valence-band top lies 0.60 eV below r²SCAN's, and its conduction-band bottom 0.38 eV above r²SCAN's, whose gap is 4.32 eV with the supercell's settings. Unless it is said below, a deep level stays put while those edges move, so its depth changes by that edge's shift.", "With r²SCAN, VASP also relaxed the states that are stable or nearly so in a larger supercell, of 280 atoms whose images lie 12.8 Å apart, and corrected them likewise. That changed their energies by −0.06 eV at +1 and −0.25 eV at 0. The results include those changes, while the structures, the relaxation that follows a capture and any other state's energy are the first cell's. Counting from the valence-band top, the first cell alone gave (+1/0) at 4.72 eV. Not all of that is settled. A still larger cell might move (+1/0) by up to as much again, either way.", "It isn't clear whether one of its orbitals shifts with a band edge from r²SCAN to HSE06, which leaves its donor level (between 0.39 and 0.77 eV below the conduction-band bottom) unsettled.", "At a charge of +1, it has 4 C at 1.68 Å, where C had 4 C at 1.54 Å. At a charge of 0, with one unpaired electron, it has 4 C at 1.68 Å, where C had 4 C at 1.54 Å.", "These energies put the crystal 113 meV per atom above its competing phases of other formulas, so it is taken as level with them, which narrows the chemical potentials' range or fixes them.", "At a charge of 0 the defect can capture a hole from the valence-band top, which frees 4.54 eV. Its luminescence isn't settled, since its level (+1/0) turns on whether one of its orbitals moves with a band edge, which is in doubt, so these numbers are only for information. The atoms then move, by 0.3 amu^½ Å in mass-weighted distance, and give 0.08 eV to phonons, so the emission peaks at 4.46 eV. They relax too little within the cell for the phonons' energy to be told from noise, but by a classical estimate the band is 0.15 eV wide at half its height at 300 K. As it came, that energy is 113 meV, for a Huang–Rhys factor of 0.7, which is only for information. The two states' parabolas cross 60.6 eV up, which is the classical barrier to capture without light. Any error in HSE06's gap passes into these energies.", "These numbers aren't settled, and are only for information. With the Fermi level at the valence-band top, the formation energy came out at 6.77 eV at a charge of 0. Counted from the valence-band top, the runs put the level (+1/0) at 4.54 eV.", "With the Fermi level at the valence-band top, the formation energy is 13.31 eV at a charge of −1. By these runs that charge is never stable, and in a larger cell the defect may not keep it.", "No growth is in equilibrium with so unstable a crystal. Its own atoms' chemical potentials are on average 0.11 eV higher than those that are used, and one element's may be several times that, which would shift the formation energies, but not the levels.", "Only the nearest neighbours are listed, so longer bonds may be left out. HSE06 often makes so wide a gap too narrow, by a few tenths of an eV or, in the widest, by over 2 eV, so levels may lie further from one edge or both than is given, and one just inside the true gap may be missed. The edges' error also passes into the formation energies of charged states, and of those with a shallow or localised carrier.", "The remaining notes are on the crystal's structure and ground state.", "Another structure of this formula, a measured one (COD 1200018) in space group R-3m, whose strongest bonds, judged by their lengths, form layers, lies 113 meV per atom below the crystal."]}, "run_times": {"this_property": ["Our DFT code, r²SCAN single point (2 atoms, 9×9×9 k-mesh): 3 s on 4 vCPUs (AMD EPYC).", "Our DFT code, HSE06 single point with band energies (2 atoms, 432 k-points, bands at 2 k-points): 3 s on 16 vCPUs (Intel Xeon).", "Our DFT code, r²SCAN single point with band energies (2 atoms, 12×12×12 k-mesh, bands at 4 k-points): 2 s on 4 vCPUs (AMD EPYC).", "Our DFT code, r²SCAN DFPT Γ-point phonons, permittivity and Born charges with their ground state (2 atoms, 9×9×9 k-mesh, 9×9×9 k-mesh for the density and further k-points of its own for the field's response): 4 s on 4 vCPUs (AMD EPYC).", "pydefect, finite-size charge corrections, 19 runs: 2 to 3 s each on 4 vCPUs (AMD EPYC), summing to 46 s.", "Its runs, timed or not, include those on the perfect crystal, and any on an element, but not those behind its hull of competing phases."]}}